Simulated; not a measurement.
{"formula": "AuPu(PO4)2", "space_group": "C2/m", "property": "relaxed structure and formation energy", "method": {"name": "r²SCAN", "program": "dft", "known_error": "On compounds of Pa to Cm in our tests, with or without rVV10, it missed over 50 measured formation enthalpies by 0.07 to 0.08 eV per atom and 147 volumes by 2.2% on average."}, "notes": ["The values with spin–orbit coupling rest on a further run, with no atom moved and the spins started along c. All the others leave it out. With Pa to Cm we haven't tested the coupling's effect on the formation energy against measurement, and it can differ much between functionals and between programs.", "The hull is built from a list of measured and predicted phases of these elements, in the same method. Most of those were relaxed by a learned potential and then loosely by DFT, which in a few left the potential's cell as it was.", "In our tests the cohesive energies of 22 transition metals missed by 0.4 eV per atom on average, and a compound carries its elements' errors in proportion.", "In our tests the cohesive energies of Th to Cm missed by up to 1 eV per atom.", "The density takes Pu's mass number as 244.", "The states at the Fermi level are averaged over about 0.1 eV.", "A label such as O1 counts that element's sites, in the structure's order.", "Our list of phases has no other structure of this formula, so none was compared.", "A partly filled 5f shell has several states in r²SCAN, and a calculation can end in one that is up to 0.1 eV per atom above the lowest, with another gap and another ranking of the magnetic orders.", "The moments on plutonium are the spins alone, without the orbital moment, which opposes the spin and is usually as large or larger. The real moments on plutonium, and their order, may be quite different, or they may vanish.", "Plutonium has no stable isotope, so this crystal is radioactive.", "Without a U, r²SCAN can turn an insulating oxide or halide with moments into a metal.", "r²SCAN can give a metal moments that are too large, or that the real one lacks, and can choose the wrong order."], "caution": "Some of these results are doubtful; see the notes after them.", "values": {"formation_energy_eV_per_atom": -2.215, "energy_above_hull_meV_per_atom": 99, "cohesive_energy_eV_per_atom": 5.23, "band_gap_eV": 0.0, "states_at_fermi_level_per_eV_per_atom": 0.15, "unenhanced_sommerfeld_coefficient_mJ_per_K2_per_mol_of_atoms": 0.36, "density_g_per_cm3": 5.04, "volume_Å3_per_atom": 17.33, "magnetic_order": "ferrimagnetic", "kind_of_order_is_decided_in_this_method": false, "net_moment_μB_per_formula_unit": 3.0, "formation_energy_with_spin_orbit_eV_per_atom": -2.232, "band_gap_with_spin_orbit_eV": 0.0, "states_at_fermi_level_with_spin_orbit_per_eV_per_atom": 0.31, "dimensions_of_bonding": 3, "is_polar": false, "nearest_neighbours_Å": {"P–O": 1.53, "Au–O": 1.93, "Pu–O": 2.21}, "neighbours": {"Au": "2 O at 1.93 Å (180° apart)", "Pu": "6 O (2 at 2.21 and 4 at 2.22 Å) [PuO₆ octahedron, angles 85 to 95°]", "P": "4 O (3 at 1.53 and 1 at 1.57 Å)", "O1": "1 P at 1.53 Å and 1 Pu at 2.21 Å", "O2": "1 P at 1.57 Å and 1 Au at 1.93 Å (P–O–Au 127°)", "O3": "1 P at 1.53 Å and 1 Pu at 2.22 Å"}, "lowest_mixture_of_other_formulas": [{"formula": "PuP2O7", "space_group": "P2_12_12_1", "share_of_atoms": 0.417, "formation_energy_eV_per_atom": -2.738, "structure_is_by_analogy": true}, {"formula": "PuO(PO4)", "space_group": "P-1", "share_of_atoms": 0.292, "formation_energy_eV_per_atom": -2.793, "structure_is_by_analogy": true}, {"formula": "AuPO4", "space_group": "C2/c", "share_of_atoms": 0.25, "formation_energy_eV_per_atom": -1.435, "structure_is_from": "the Materials Project"}, {"formula": "Au", "share_of_atoms": 0.042}], "energy_above_that_mixture_meV_per_atom": 99}, "structure": {"cell": {"a": 9.219, "b": 5.809, "c": 8.079, "beta": 105.98}, "sites": [["Au", "2a", 0, 0, 0], ["Pu", "2c", 0, 0, 0.5], ["P", "4i", 0.3083, 0, 0.2891], ["O", "4i", 0.2039, 0, 0.407], ["O", "4i", 0.2167, 0, 0.0943], ["O", "8j", 0.0944, 0.283, 0.6836]], "relaxed_in": "r²SCAN", "before_relaxation": {"source": "a calculated one from the Alexandria database", "space_group": "C2/m", "cell": {"a": 9.429, "b": 5.641, "c": 8.731, "beta": 106.01}, "sites": [["Au", "2a", 0, 0, 0], ["Pu", "2c", 0, 0, 0.5], ["P", "4i", 0.2933, 0, 0.2945], ["O", "4i", 0.1844, 0, 0.3998], ["O", "4i", 0.2155, 0, 0.1156], ["O", "8j", 0.1068, 0.2768, 0.6649]]}}, "notes_on_the_results": {"notes": ["DFT reaches this structure both by itself and after a learned potential has taken the relaxation's first steps. No distortion of lower symmetry was looked for, except any that an order of spins or orbitals brings, so the crystal may be unstable against one.", "Through its 6 O, Pu shares corners with 6 P. Through its 4 O, P shares corners with 3 Pu. That count leaves out Au.", "The formation energy is relative to fcc Au, distorted δ-Pu (not its usual form, antiferromagnetic in r²SCAN, unlike the real metal), black P (measured enthalpies usually start from red P or else from white P, which lies higher) and O₂ molecules.", "The magnetic order is undecided, since the lowest states are too close to rank with confidence.", "Any gap is under 0.05 eV. Its Fermi level lies about 0.3 eV below a gap of about 0.9 eV, with 1 hole between them for every 12 atoms. r²SCAN puts the filled 5f levels of plutonium too high and the empty ones too low, which can close a gap, and then makes its magnetic order unreliable."]}, "run_times": {"relaxation_and_ground_state": ["The learned potential PET-OMat, first guess at the structure, which DFT may not use (12 atoms): 16 s on 4 vCPUs (AMD EPYC).", "r²SCAN single point, 5 runs (12 atoms, spin-polarised): from 35 s (80 k-points, light settings) to 2.5 min (48 k-points) on 4 vCPUs (Intel Xeon), summing to 6.5 min.", "r²SCAN single point, 44 runs (spin-polarised): from 21 s (12 atoms, 100 k-points, light settings) to 15 min (48 atoms, 100 k-points) on 16 vCPUs, summing to 88 min.", "r²SCAN relaxation, 23 runs (spin-polarised): from 24 s (12 atoms, 75 k-points, 2 steps) to 45 min (48 atoms, 49 k-points, 11 steps) on 16 vCPUs (Intel Xeon), summing to 3.9 h.", "r²SCAN relaxation, 2 runs (24 atoms, spin-polarised): 40 min (45 k-points, 24 steps) and 65 min (96 k-points, 15 steps) on 32 vCPUs (Intel Xeon).", "r²SCAN relaxation, with its SCF unconverged, 3 runs (spin-polarised): from 65 s (12 atoms, 75 k-points) to 6.6 min (24 atoms, 96 k-points) on 16 vCPUs (Intel Xeon), summing to 11 min.", "r²SCAN single point with band energies, 2 runs (12 atoms, 360 k-points, spin-polarised): 3.5 min (bands at 37 k-points) and 4.4 min (bands at 299 k-points) on 16 vCPUs (Intel Xeon).", "r²SCAN single point with density of states (12 atoms, 108 k-points, 864-point k-mesh for the density of states, spin-polarised): 53 s on 16 vCPUs (Intel Xeon).", "r²SCAN+SOC single point with density of states (12 atoms, 108 k-points, 864-point k-mesh for the density of states): 7.5 min on 16 vCPUs (Intel Xeon).", "Together these used 150 vCPU-hours."]}}